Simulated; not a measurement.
{"formula": "VNiIr", "space_group": "Cm", "property": "relaxed structure and formation energy", "method": {"name": "r²SCAN", "program": "dft", "known_error": "On magnetic metals in our tests, it missed measured formation enthalpies by 0.08 eV per atom and volumes by 2% on average. Its competing phases and elements may have used any of our builds. Put on one zero, their energies agreed within 0.13 meV per atom in nine of ten, but about one magnetic run in fifty ended in another state."}, "notes": ["A learned potential took the relaxation's first steps, and DFT finished it. No distortion of lower symmetry was looked for, except any that an order of spins or orbitals brings, so the crystal may be unstable against one.", "The values with spin–orbit coupling rest on a further run, with no atom moved and the spins started along c. All the others leave it out.", "The hull is built from a list of measured and predicted phases of these elements, in the same method. Most of those were relaxed by a learned potential and then loosely by DFT, which in a few left the potential's cell as it was.", "In our tests the cohesive energies of 22 transition metals missed by 0.4 eV per atom on average, and a compound carries its elements' errors in proportion.", "The states at the Fermi level are averaged over about 0.1 eV.", "A label such as V1 counts that element's sites, in the structure's order.", "The formation energy is relative to bcc V, ferromagnetic fcc Ni and fcc Ir.", "Our list of phases has no other structure of this formula, so none was compared."], "caution": "Some of these results are doubtful; see the notes after them.", "structure": {"cell": {"a": 8.098, "b": 3.715, "c": 5.22, "beta": 106}, "sites": [["V", "2a", 0, 0, 0], ["V", "2a", 0.3156, 0, 0.6177], ["Ni", "2a", 0.3267, 0, 0.1401], ["Ni", "2a", 0.6589, 0, 0.3046], ["Ir", "2a", 0.6633, 0, 0.8186], ["Ir", "2a", 0.9884, 0, 0.4739]], "relaxed_in": "r²SCAN", "before_relaxation": {"source": "a calculated one from the Alexandria database", "space_group": "Cm", "cell": {"a": 8.114, "b": 3.764, "c": 5.267, "beta": 106.31}, "sites": [["V", "2a", 0, 0, 0], ["V", "2a", 0.316, 0, 0.6168], ["Ni", "2a", 0.3272, 0, 0.1402], ["Ni", "2a", 0.6586, 0, 0.3044], ["Ir", "2a", 0.6643, 0, 0.8186], ["Ir", "2a", 0.9892, 0, 0.4766]]}}, "values": {"formation_energy_eV_per_atom": -0.388, "energy_above_hull_meV_per_atom": 36, "cohesive_energy_eV_per_atom": 5.87, "band_gap_eV": 0.0, "states_at_fermi_level_per_eV_per_atom": 0.72, "unenhanced_sommerfeld_coefficient_mJ_per_K2_per_mol_of_atoms": 1.69, "density_g_per_cm3": 13.28, "volume_Å3_per_atom": 12.58, "magnetic_order": "antiferromagnetic", "kind_of_order_is_decided_in_this_method": false, "net_moment_μB_per_formula_unit": 0.0, "formation_energy_with_spin_orbit_eV_per_atom": -0.389, "band_gap_with_spin_orbit_eV": 0.0, "states_at_fermi_level_with_spin_orbit_per_eV_per_atom": 0.72, "dimensions_of_bonding": 3, "is_polar": true, "nearest_neighbours_Å": {"V–Ir": 2.5, "V–Ni": 2.52, "Ni–Ir": 2.55}, "neighbours": {"V1": "5 Ir at 2.50 to 2.72 Å, 5 Ni (1 at 2.54 and 4 at 2.55 Å) and 2 V at 2.83 Å [cuboctahedron]", "V2": "4 Ni (1 at 2.52, 2 at 2.57 and 1 at 2.70 Å), 6 Ir at 2.55 to 2.72 Å and 2 V at 2.83 Å [cuboctahedron]", "Ni1": "5 V at 2.52 to 2.70 Å, 3 Ni (2 at 2.58 and 1 at 2.59 Å) and 4 Ir (2 at 2.61 and 2 at 2.63 Å) [cuboctahedron]", "Ni2": "5 Ir at 2.55 to 2.67 Å, 4 V (2 at 2.55 and 2 at 2.57 Å) and 3 Ni (2 at 2.58 and 1 at 2.59 Å) [cuboctahedron]", "Ir1": "4 Ni (1 at 2.55, 2 at 2.61 and 1 at 2.67 Å), 6 V at 2.60 to 2.72 Å and 2 Ir at 2.70 Å [cuboctahedron]", "Ir2": "5 V at 2.50 to 2.72 Å, 5 Ni (1 at 2.57, 2 at 2.61 and 2 at 2.63 Å) and 2 Ir at 2.70 Å [cuboctahedron]"}, "lowest_mixture_of_other_formulas": [{"formula": "VNi3", "space_group": "I4/mmm", "share_of_atoms": 0.444, "formation_energy_eV_per_atom": -0.223, "structure_is_from": "the Materials Project"}, {"formula": "VIr", "space_group": "Cmmm", "share_of_atoms": 0.333, "formation_energy_eV_per_atom": -0.605, "structure_is_from": "the Materials Project"}, {"formula": "VIr3", "space_group": "P6_3/mmc", "share_of_atoms": 0.222, "formation_energy_eV_per_atom": -0.554, "structure_is_from": "the Materials Project"}], "energy_above_that_mixture_meV_per_atom": 36}, "notes_on_the_results": {"notes": ["The VIr₃ in the mixture lies 19 meV per atom below a measured form, which is in space group Pm-3m (COD 1538096).", "The magnetic order is undecided, since the lowest states are too close to rank with confidence. Only some starts reach its moments, and DFT often gives such a metal moments that the real one lacks, so this one's may not be real."]}, "run_times": {"relaxation_and_ground_state": ["The learned potential PET-OMat, first guess at the structure, which DFT may not use (6 atoms): 11 s on 4 vCPUs (AMD EPYC).", "r²SCAN single point, 10 runs (6 atoms): from 10 s (480 k-points, light settings) to 44 s (1,280 k-points) on 4 vCPUs (AMD EPYC), summing to 3.9 min.", "r²SCAN single point, 11 runs (12 atoms, spin-polarised): from 18 s (240 k-points, light settings) to 42 s (640 k-points) on 16 vCPUs (AMD EPYC), summing to 5.1 min.", "r²SCAN relaxation, 4 runs: from 15 s (6 atoms, 1,280 k-points, 4 steps) to 86 s (12 atoms, 640 k-points, spin-polarised, 5 steps) on 16 vCPUs (AMD EPYC), summing to 2.8 min.", "r²SCAN single point with band energies (12 atoms, 640 k-points, bands at 388 k-points, spin-polarised): 1.7 min on 16 vCPUs (AMD EPYC).", "r²SCAN single point with density of states (12 atoms, 150 k-points, 1,200-point k-mesh for the density of states, spin-polarised): 39 s on 16 vCPUs (AMD EPYC).", "r²SCAN+SOC single point with density of states (12 atoms, 150 k-points, 1,200-point k-mesh for the density of states): 3.8 min on 16 vCPUs (AMD EPYC).", "Together these used 4.0 vCPU-hours."]}}